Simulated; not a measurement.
{"formula": "FePd9Bi2", "space_group": "P4/mmm", "property": "magnetocrystalline anisotropy and orbital moments", "method": {"name": "r²SCAN with spin–orbit coupling, in the projected form, by second variation, summed by tetrahedra", "program": "dft", "known_error": "On 20 ferromagnetic metals in our tests, given their measured structures and orders, it had the measured easy direction for 16 and the anisotropy constant within a factor of two for 10, but another order can reverse its sign. r²SCAN has no unique form for spins that can tilt. On 60 random magnets with small cells, in the DFT code but with smearing, older PAW data and coarser k-meshes, the spin–orbit part in its multicollinear form, which we trust less, differed from the projected form's by a median of 21%, and had the other sign for 6. In the projected form, second variation came within 10% of self-consistent runs for 56 of the 58 of those that had both."}, "notes": ["The anisotropy is for 0 K, and includes the dipolar energy. We haven't tested the orbital moments against measurements.", "An element's sites are numbered as they come in the structure.", "The remaining notes are on the crystal's structure and ground state.", "r²SCAN puts the magnetic metals Cr, Fe and Co too low in energy beside many of their compounds, so one that has been made can seem unstable, most of all where that element is among its competing phases.", "r²SCAN can give a metal moments that are too large, or that the real one lacks, and can choose the wrong order."], "caution": "Some of these results are doubtful; see the notes after them.", "values": {"anisotropy_constant_MJ_per_m3": -0.17, "anisotropy_energy_meV_per_magnetic_atom": -0.21, "easy_plane_at_right_angles_to": "c", "direction_is_clear_of_the_k_point_error": false, "spin_magnetisation_T": 0.26, "orbital_moments_μB": {"spins along c": {"Fe": 0.046, "Pd1": 0.021, "Pd3": 0.004, "Pd4": 0.024}, "spins along a": {"Fe": 0.066, "Pd1": 0.029, "Pd3": 0.001, "Pd4": 0.022}}}, "structure": {"cell": {"a": 4.029, "c": 12.035}, "sites": [["Fe", "1a", 0, 0, 0], ["Pd", "1c", 0.5, 0.5, 0], ["Pd", "2e", 0, 0.5, 0.5], ["Pd", "2h", 0.5, 0.5, 0.3302], ["Pd", "4i", 0, 0.5, 0.1513], ["Bi", "2g", 0, 0, 0.3219]], "relaxed_in": "r²SCAN", "starting_structure": "a calculated one from the Alexandria database"}, "ground_state": {"method": "r²SCAN", "program": "dft", "energy_above_hull_meV_per_atom": 13, "magnetic_order": "ferromagnetic"}, "notes_on_the_results": {"notes": ["Spin–orbit coupling is added to the collinear state by second variation. In r²SCAN the spin moments within atomic spheres are Fe 3.63, Pd1 0.22, Pd4 0.16 μB.", "The spins come out lying in the plane at right angles to c. Along c they cost 0.212 meV per magnetic atom more, so K = −0.174 MJ/m³, to within about 0.103 from the k-points and how they are summed. K is too near its error, so which direction is easier isn't settled.", "In meV per magnetic atom, the energy along a less that along c is made of −0.040 from spin–orbit coupling in second variation with smearing, −0.110 from removing the smearing and −0.061 from the dipolar fields between the atoms (without a sample's shape). Half the change in each element's spin–orbit energy is Fe −0.380, Pd +0.006, Bi +0.542. That splits what two elements cause together equally between them, and would add up to the first part if second order were exact. Here the shares add up to +0.169, which is far from it, so they are at best a rough guide to which element causes the anisotropy.", "Orbital moments are means over a site's atoms, projected on orthogonalised (Löwdin) atomic orbitals, in second variation, and positive where parallel to the atom's spin.", "The anisotropy field 2|K|/M would be 1.66 T, but no field, magnetic hardness or energy product is given as a value, since K's sign isn't settled.", "The elements' parts nearly cancel, so second variation may be far off a self-consistent result.", "The dipolar part is summed over the spin density of the run without spin–orbit coupling. It leaves out each atom's field on itself, taking an atom to be all the points that lie nearest to it.", "In its projected form, r²SCAN sees the spin density only along the direction that is being tested, so a tilt of the spins away from that direction has no exchange field.", "By the DFT code's own check, second variation's spin–orbit part may be off even in sign, through terms of higher order in the coupling or too coarse a k-mesh.", "The finest k-mesh has 6,561 points. The directions' energies are summed on it by tetrahedra, which have no smearing but converge more slowly with the k-mesh. The density, the spin and orbital moments and the elements' shares have a Gaussian smearing of 0.1 eV. The PAW data and the cutoff, of 561 eV, are the defaults of the DFT code."]}, "run_times": {"this_property": ["r²SCAN single point (12 atoms, 243 k-points, spin-polarised): 54 s on 4 vCPUs (Intel Xeon).", "NumPy and SciPy, dipolar sum over the spin density: 8 s on 4 vCPUs (Intel Xeon).", "r²SCAN single point with force-theorem magnetic anisotropy, continued from the converged state, 2 runs (12 atoms, 243 k-points, spin-polarised): 6.2 min (1,944-point k-mesh for the non-self-consistent bands) and 12 min (6,561-point k-mesh for the non-self-consistent bands) on 4 vCPUs (Intel Xeon).", "Together these used 75 vCPU-minutes."]}}